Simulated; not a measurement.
{"formula": "Sc6NbO12", "space_group": "R-3", "property": "Bader charges", "method": {"name": "r²SCAN, with Bader's analysis of the density", "program": "our DFT code", "known_error": "In our tests on over 100 crystals, our DFT code's and VASP's mean charges of an element differed by 0.01 e in the median, and by about 0.3 e at most, in perchlorates, where our DFT code's match a calculation with all the electrons."}, "notes": ["A Bader charge is not an oxidation state: in a salt it's usually smaller, and in an alloy it also counts how the atoms share the space.", "Our own script averages the atoms' charges, and gives any maximum of the density on a bond between two like atoms of a non-metal or metalloid to those atoms.", "Electrons between the atoms, as in an electride, count as an atom's unless the density has a maximum there.", "The remaining notes are on the crystal's structure and ground state.", "Without a U, r²SCAN can turn an insulating oxide or halide with moments into a metal.", "r²SCAN can give a metal moments that are too large, or that the real one lacks, and can choose the wrong order."], "caution": "The crystal's structure or ground state is in some doubt; see the notes after the results.", "structure": {"cell": {"a": 9.28, "c": 8.731}, "sites": [["Sc", "18f", 0.0352, 0.2516, 0.642], ["Nb", "3a", 0, 0, 0], ["O", "18f", 0.0263, 0.1935, 0.8803], ["O", "18f", 0.026, 0.2146, 0.394]], "relaxed_in": "r²SCAN", "starting_structure": "a calculated one from the Alexandria database"}, "values": {"mean_charges_e": {"Sc": 2.11, "Nb": 2.9, "O": -1.3}, "mean_basin_volumes_Å3": {"Sc": 8.4, "Nb": 8.8, "O": 13.1}}, "ground_state": {"method": "r²SCAN", "program": "our DFT code", "energy_above_hull_meV_per_atom": 72, "magnetic_order": "ferromagnetic", "kind_of_order_is_decided_in_this_method": false}, "notes_on_the_results": {"notes": ["The remaining notes are on the crystal's structure and ground state.", "The magnetic order is undecided, since no order with opposed spins was tried.", "The ground state's Fermi level lies about 0.2 eV below a gap of about 4.0 eV, with 1 hole between them for every 19 atoms."]}, "run_times": {"this_property": ["Our DFT code, r²SCAN single point with Bader charges (19 atoms, 8×8×8 k-mesh, spin-polarised): 37 s on 16 vCPUs (AMD EPYC)."]}}